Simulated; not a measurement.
{"formula": "SrIr2O6", "space_group": "P-31m", "property": "effective masses", "method": {"name": "HSE06 without spin–orbit coupling or phonons, as the bare bands' conductivity masses, averaged over each edge's carriers at 300 K", "program": "dft"}, "notes": ["The masses are averaged over any magnetic domains, with the moments held in their order, which a real crystal may have lost at 300 K.", "Holes at 300 K, from the DFT code's levels in HSE06, without spin–orbit coupling, which isn't set up here for magnets. The sums are on a k-mesh of 1,152 points, which is filled where there are carriers. HSE06's levels were found at 530 distinct points, and give a gap of 1.33 eV.", "The remaining notes are on the crystal's structure and ground state.", "The ground state's two gaps alone don't show whether spin–orbit coupling has inverted the bands.", "With spin–orbit coupling a gap in r²SCAN is usually too narrow, unless the bands are inverted, so it needn't be nearer the real one than the gap without.", "The magnetic orders were compared without spin–orbit coupling, which is strong on Ir, and can change which is lowest.", "r²SCAN can choose the wrong magnetic order, or give one to a crystal that really has none."], "caution": "Some of these results are doubtful; see the notes after them.", "values": {"electron_mass_mₑ": 5.4, "electron_mass_in_the_lightest_direction_mₑ": 3.7, "electron_mass_in_the_heaviest_direction_mₑ": 7.1, "electron_density_of_states_mass_mₑ": 11, "effective_density_of_conduction_states_at_300_K_per_cm3": 9.1e+20, "hole_mass_mₑ": 4.1, "hole_mass_in_the_lightest_direction_mₑ": 3.8, "hole_mass_in_the_heaviest_direction_mₑ": 5.0, "hole_density_of_states_mass_mₑ": 8.4, "effective_density_of_valence_states_at_300_K_per_cm3": 6.1e+20}, "structure": {"cell": {"a": 5.246, "c": 5.305}, "sites": [["Sr", "1a", 0, 0, 0], ["Ir", "2d", "1/3", "2/3", 0.5], ["O", "6k", 0.3708, 0, 0.3025]], "relaxed_in": "r²SCAN", "starting_structure": "a calculated one, made by putting other elements into a structure from the Materials Project or the Crystallography Open Database and relaxing it with the learned potential PET-OMat"}, "ground_state": {"method": "r²SCAN", "program": "dft", "energy_above_hull_meV_per_atom": 13, "magnetic_order": "antiferromagnetic", "kind_of_order_is_decided_in_this_method": false}, "notes_on_the_results": {"notes": ["Electrons at 300 K, from the DFT code's levels in HSE06, without spin–orbit coupling, which isn't set up here for magnets. The sums are on a k-mesh of 1,152 points, which is filled where there are carriers. HSE06's levels were found at 567 distinct points, and give a gap of 1.34 eV.", "Over all their valleys, the conductivity mass is 7.10 mₑ in the ab plane and 3.65 along c, with a harmonic mean of 5.40. The density-of-states mass is 10.9 mₑ, and so the complexity factor is 2.9, which is that mass over the conductivity mass's harmonic mean in all three directions, both unrounded, to the power 3/2. Somewhere among the calculated states within 0.1 eV of the edge and the valleys within 0.2 eV, the band meets the next of its spin.", "HSE06 can misplace one valley against another by 0.1 eV. The assured values, the least that are left with any one moved that far, though none beyond 0.2 eV is moved towards the edge, are 4.02 mₑ for the density-of-states mass and 1.0 for the complexity factor. With such a move either way, of the farther valleys too, or with none, the conductivity mass is estimated at 3.54 to 3.74 mₑ in whichever direction is then lightest, and 4.48 to 8.36 in the heaviest.", "The magnetic cell is twice as large as the crystal's primitive cell. That folds the bands, so the next band can be the same one, brought from another wavevector.", "Over all their valleys, the conductivity mass is 3.81 mₑ in the ab plane and 4.99 along c, with a harmonic mean of 4.14. The density-of-states mass is 8.44 mₑ, and so the complexity factor is 2.9, which is that mass over the conductivity mass's harmonic mean in all three directions, both unrounded, to the power 3/2. Somewhere among the calculated states within 0.1 eV of the edge, the band meets the next of its spin.", "Spin–orbit coupling, which is left out, takes much of r²SCAN's gap, so the real masses may be far from these, and even several times lighter.", "HSE06 can hold up moments and open a false gap in a compound of a 4d or 5d metal that is really a metal, as many ruthenates and molybdates are.", "Real carriers in bands so narrow often hop as small polarons, which are left out.", "The remaining notes are on the crystal's structure and ground state.", "The magnetic order is undecided, since the states that were compared may fill their orbitals differently.", "In its magnetic order, a distortion strains the crystal by up to 1.7% and shifts atoms by up to 0.04 Å, which is averaged out in the structure that is given.", "Without a U, the gap in r²SCAN of a compound with moments on an open d shell can be several times too narrow.", "By the formula's charges, its Ir has four 5d electrons, and in an octahedron spin–orbit coupling usually leaves such an ion with no moment (J = 0). So the real crystal may well have no moments on Ir, and no order of them. In our tests K₂OsBr₆ and Ba₂YIrO₆ kept their moments even with the coupling, though both are really non-magnetic (Warzanowski et al., doi:10.1103/PhysRevB.108.125120, 2023; and Hammerath et al., arXiv:1707.06027, 2017)."], "on_the_method": {"known_error": "We have no test on magnets or on bands so narrow, and in our tests on 15 crystals without moments and with gaps over 1 eV, HSE06's electron masses were typically 10% from the measured ones, while holes' are less sure."}}, "run_times": {"this_property": ["HSE06 single point with band energies, 85 runs (18 atoms, 32 k-points, spin-polarised): from 2.9 min (bands at 1 k-point) to 14 min (bands at 14 k-points) on 16 vCPUs, summing to 9.0 h."]}}